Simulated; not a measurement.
{"formula": "Zn3GaRhO6", "space_group": "R3m", "property": "piezoelectric response", "method": {"name": "r²SCAN, from the Berry phases and stresses of strained cells, the Born charges and the vibrations at Γ, at 0 K", "program": "dft", "known_error": "In our tests of r²SCAN on three crystals like wurtzite, d₃₃ was 2 to 20% from the measured one, and a soft crystal's coefficients, or those whose electrons' and atoms' parts largely cancel, can be much further off."}, "notes": ["The coefficients are the independent ones of one domain, in Voigt's notation, with x along a and y in the plane of a and b. e is for a held strain, and d for a free crystal. Both change sign in the inverted crystal.", "The remaining notes are on the crystal's structure and ground state.", "The gap of an oxide of Zn, Cd, In or tetravalent Sn in r²SCAN is often half the real one."], "values": {"largest_longitudinal_e_C_per_m2": 0.29, "largest_longitudinal_d_pC_per_N": 1.7, "largest_shear_d_pC_per_N": 3.2, "size_of_hydrostatic_d_pC_per_N": 0.2, "largest_longitudinal_g_mV_m_per_N": 18.8, "largest_thickness_coupling_k2_percent": 0.3, "largest_shear_thickness_coupling_k2_percent": 0.6, "largest_clamped_film_e31f_C_per_m2": 0.25, "largest_harvesting_figure_GPa": 0.71, "e_C_per_m2": {"e15": -0.12, "e22": 0.08, "e31": -0.11, "e33": 0.29}, "d_pC_per_N": {"d15": -2.8, "d22": 0.7, "d31": -0.7, "d33": 1.7}, "elastic_constants_GPa": {"C11": 278, "C12": 161, "C13": 125, "C33": 282, "C44": 43.3, "C14": -2.5}}, "structure": {"cell": {"a": 3.224, "c": 41.029}, "sites": [["Zn", "3a", 0, 0, 0], ["Zn", "3a", 0, 0, 0.1286], ["Zn", "3a", 0, 0, 0.5258], ["Ga", "3a", 0, 0, 0.3976], ["Rh", "3a", 0, 0, 0.2629], ["O", "3a", 0, 0, 0.0644], ["O", "3a", 0, 0, 0.1766], ["O", "3a", 0, 0, 0.3493], ["O", "3a", 0, 0, 0.4461], ["O", "3a", 0, 0, 0.5735], ["O", "3a", 0, 0, 0.9524]], "relaxed_in": "r²SCAN", "starting_structure": "a calculated one, made by putting other elements into a structure from the Materials Project or the Crystallography Open Database and relaxing it with the learned potential PET-OMat"}, "ground_state": {"method": "r²SCAN", "program": "dft", "energy_above_hull_meV_per_atom": 32, "magnetic_order": "none"}, "notes_on_the_results": {"notes": ["The longitudinal e is largest in size along c, at +0.29 C/m². Of that, −0.14 comes from the electrons with the atoms held, and +0.43 from the atoms' shifts.", "A plate's most nearly longitudinal thickness vibration has a coupling k² of up to 0.3%, with the plate's normal along c. Along it, the static permittivity with the cell held is 10.5, and the stiffness against stretching is 282 GPa. A shear thickness vibration's k² is up to 0.6%, with the normal along (x, y, z) = (0.00, −0.54, 0.84). Its motion is along (x, y, z) = (0.00, 0.88, 0.47), with an e of 0.19 C/m² in size and a stiffness at zero field of 69.3 GPa. The static permittivity along that normal is 10.3.", "In a film that its substrate holds in the plane, the transverse coefficient e₃₁,f, which is the charge on its faces for a stretch in the plane, is up to 0.25 C/m² in size, with the film's normal along (x, y, z) = (0.00, −0.92, 0.40). With that normal, e₃₁,f is +0.25 C/m² for a stretch along (x, y, z) = (0.00, 0.40, 0.92), against +0.12 for one across that. Of the +0.25, −0.12 comes from the electrons with the atoms held, and +0.37 from the atoms' shifts, to which the vibration at 407 cm⁻¹ (83% O and 17% Zn, by kinetic energy) gives +0.34. The harvesting figure e₃₁,f²/ε is up to 0.71 GPa, with the normal along (x, y, z) = (0.00, −0.92, 0.39), where the film's relative permittivity is 9.9.", "In size, the largest longitudinal d is 1.7 pC/N, along c. The largest voltage coefficient g of a plate with electrodes on its faces, which is d over the free crystal's permittivity, both along its normal, is 18.8 mV m/N, along (x, y, z) = (0.00, −0.91, 0.41). The largest shear coefficient of any cut is 3.2 pC/N in size, with the field along a, and the shear in a plane that contains the field. The hydrostatic coefficient, which is the polarisation that an equal pressure on all sides gives, is 0.2 pC/N in size. For a field along the polar axis, in whichever sense gives the larger result, the least of the three principal strain coefficients is −0.7 pC/N. That is no further from zero than its error of 0.8 pC/N, so its sign isn't settled."]}, "run_times": {"this_property": ["r²SCAN DFPT Γ-point phonons, permittivity and Born charges with their ground state (11 atoms, 200 k-points, further k-points of its own for the field's response): 44 s on 16 vCPUs (AMD EPYC).", "r²SCAN single point with Berry-phase polarisation, 5 runs (11 atoms, 14×14×14 k-mesh): 19 s to 1.9 min each on 16 vCPUs, summing to 5.3 min.", "Together these used 96 vCPU-minutes."]}}